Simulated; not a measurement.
{"formula": "Mg2SnSiAs4", "space_group": "I-4", "property": "Seebeck coefficient against doping and temperature", "of": {"carriers": "electrons"}, "method": {"name": "Boltzmann equation at a constant relaxation time, on r²SCAN's bands with spin–orbit coupling and without rVV10", "program": "The DFT code and BoltzTraP2 26.3.1"}, "notes": ["BoltzTraP2 interpolated the bands from 339 k-points that symmetry leaves distinct, and misses further points near the edges by about 1 meV.", "Each mass is that of one parabolic band with as many electrons and the same conductivity or Seebeck coefficient.", "The values without an axis are for grains of all orientations side by side.", "While one sign of carrier conducts, the coefficient depends on how the relaxation time changes with energy, and not on its length. The second set of values has scattering in proportion to the density of states, which in doped crystals missed measurements by more, nearly always falling short, and sometimes had the wrong sign.", "Doping only moves the Fermi level in the static crystal's bands, which is crude at 10²¹ per cm³. Phonon drag and polarons are left out, and whether the crystal can be so doped or so heated isn't calculated.", "The remaining notes are on the crystal's structure and ground state.", "The gap in r²SCAN+rVV10 is typically 20 to 30% too narrow, by our tests."], "caution": "Some of these results are doubtful; see the notes after them.", "structure": {"cell": {"a": 5.979, "c": 11.294}, "sites": [["Mg", "2a", 0, 0, 0], ["Mg", "2c", 0, 0.5, 0.25], ["Sn", "2b", 0, 0, 0.5], ["Si", "2d", 0, 0.5, 0.75], ["As", "8g", 0.2297, 0.268, 0.8665]], "relaxed_in": "r²SCAN+rVV10", "starting_structure": "a calculated one from the Open Quantum Materials Database"}, "values": {"net_doping_per_cm3": [1e+18, 1e+19, 1e+20, 1e+21], "seebeck_coefficient_microvolt_per_K": {"300 K": [-346, -200, -108, -46], "600 K": [-539, -350, -195, -90], "900 K": [-641, -445, -264, -126]}, "seebeck_coefficient_with_scattering_by_density_of_states_microvolt_per_K": {"300 K": [-212, -49, -24, 6], "600 K": [-363, -175, -55, -4], "900 K": [-465, -271, -108, -21]}, "seebeck_coefficient_by_axis_microvolt_per_K": {"a": {"300 K": [-339, -192, -105, -48], "600 K": [-533, -344, -192, -94], "900 K": [-640, -444, -265, -131]}, "c": {"300 K": [-369, -221, -114, -43], "600 K": [-556, -364, -200, -83], "900 K": [-645, -448, -263, -116]}}, "conductivity_over_relaxation_time_1e18_per_ohm_m_s": {"300 K": [0.12, 0.99, 7.0, 47], "600 K": [0.075, 0.73, 6.3, 44], "900 K": [0.058, 0.57, 5.3, 39]}, "conductivity_over_relaxation_time_by_axis_1e18_per_ohm_m_s": {"a": {"300 K": [0.13, 1.1, 7.2, 48], "600 K": [0.08, 0.77, 6.5, 45], "900 K": [0.06, 0.59, 5.5, 41]}, "c": {"300 K": [0.087, 0.78, 6.5, 45], "600 K": [0.066, 0.64, 5.8, 41], "900 K": [0.052, 0.52, 4.9, 36]}}, "undoped_seebeck_coefficient_microvolt_per_K": {"900 K": -307}, "undoped_seebeck_coefficient_with_scattering_by_density_of_states_microvolt_per_K": {"900 K": -702}, "undoped_seebeck_coefficient_by_axis_microvolt_per_K": {"a": {"900 K": -356}, "c": {"900 K": -206}}, "undoped_conductivity_over_relaxation_time_1e18_per_ohm_m_s": {"900 K": 0.00047}, "undoped_conductivity_over_relaxation_time_by_axis_1e18_per_ohm_m_s": {"a": {"900 K": 0.00048}, "c": {"900 K": 0.00046}}, "undoped_carriers_of_each_sign_per_cm3": {"900 K": 5400000000000000.0}, "fermi_level_above_the_conduction_band_bottom_eV": {"300 K": [-0.02, 0.05, 0.15, 0.35], "600 K": [-0.15, -0.03, 0.11, 0.33], "900 K": [-0.32, -0.14, 0.05, 0.3]}, "conductivity_mass_in_electron_masses": {"300 K": [0.24, 0.28, 0.4, 0.59], "600 K": [0.37, 0.39, 0.45, 0.64], "900 K": [0.49, 0.49, 0.53, 0.71]}, "seebeck_mass_in_electron_masses": {"300 K": [0.32, 0.44, 0.85, 1.6], "600 K": [0.71, 0.76, 0.99, 1.6], "900 K": [1.0, 1.1, 1.2, 1.6]}, "highest_power_factor_over_relaxation_time_1e10_W_per_m_K2_s": {"300 K": 10, "600 K": 36, "900 K": 63}, "doping_at_that_power_factor_per_cm3": {"300 K": 1e+21, "600 K": 1e+21, "900 K": 1e+21}, "seebeck_coefficient_at_that_power_factor_microvolt_per_K": {"300 K": -46, "600 K": -90, "900 K": -126}, "with_a_coefficient_of_at_least_100_microvolt_per_K": {"highest_power_factor_over_relaxation_time_1e10_W_per_m_K2_s": {"300 K": 8.4, "600 K": 35}, "doping_at_that_power_factor_per_cm3": {"300 K": 1e+20, "600 K": 7e+20}, "seebeck_coefficient_at_that_power_factor_microvolt_per_K": {"300 K": -101, "600 K": -100}}, "gap_of_these_bands_eV": 1.55}, "ground_state": {"method": "r²SCAN+rVV10", "program": "dft", "energy_above_hull_meV_per_atom": 3, "magnetic_order": "none"}, "notes_on_the_results": {"notes": ["The bands have a gap of 1.55 eV, against a gap of 1.61 eV without spin–orbit coupling.", "Within 0.3 eV of their bottom, the conduction bands have minima at Γ (one valley), at the zone-boundary point k = (0, 0, 1) (one valley, 0.06 eV higher), at the zone-boundary point k = (0.5, 0.5, 0) (2 valleys, 0.11 eV higher) and at Γ (one valley, 0.20 eV higher). Here k is in the reciprocal axes of the conventional cell. Valleys with a barrier of under 15 meV between them count as one.", "The undoped values hang on the gap, and the coefficient above all on the assumption that electrons and holes have the same relaxation time. At 900 K they hold only for a perfect crystal, since a real one's defects can outnumber so few carriers. At 900 K the coefficient can be tens of μV/K off, since the sums count no state over 18 kT from the Fermi level. At 300 and 600 K the gap is too wide for the sums to give them.", "The highest power factor is sought among the dopings of 10¹⁷ to 10²¹ per cm³ that give the coefficient the carriers' own sign, and leave the Fermi level within 0.5 eV of the gap. At 300, 600 and 900 K it is still rising at one of those limits. At 300 and 600 K its coefficient is under 100 μV/K in size, so the carriers' own conduction of heat would leave a poor thermoelectric."], "on_the_method": {"known_error": "In our only tests with gaps over 1 eV in r²SCAN, on three oxides and TiCoSb, whose gaps reach 2.2 eV, it fell short of all 14 measured coefficients, typically by a third."}}, "run_times": {"this_property": ["r²SCAN single point, 2 runs (8 atoms): 8 s (4×4×4 k-mesh) and 13 s (200 k-points) on 4 vCPUs (AMD EPYC).", "r²SCAN single point with band energies, 2 runs (8 atoms, 4×4×4 k-mesh): 10 s (bands at 18 k-points) and 19 s (bands at 62 k-points) on 4 vCPUs (AMD EPYC).", "r²SCAN+SOC single point with band energies, 4 runs (8 atoms, 4×4×4 k-mesh): from 12 s (bands at 15 k-points) to 42 s (bands at 151 k-points) on 16 vCPUs (AMD EPYC), summing to 1.8 min.", "BoltzTraP2, band interpolation and Boltzmann transport (8 atoms, 16 bands, 339 irreducible k-points): 24 s on 4 vCPUs (Intel Xeon).", "BoltzTraP2, band interpolation and search for valleys (8 atoms, 16 bands, 339 irreducible k-points): 23 s on 4 vCPUs (Intel Xeon).", "Together these used 36 vCPU-minutes."]}}